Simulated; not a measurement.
{"film": "amorphous Ga–Zn oxide (Ga:Zn = 2:1)", "defect": "one added H", "method": "Plane-wave PAW DFT in VASP 6.6.1, with the potentials In_d, Ga_d_GW, Zn, O and H, at 450 eV, in a periodic amorphous cell of about 72 metal atoms, made self-consistent at the one k-point (¼, ¼, ¼). Each run begins with a rough one in PBEsol, which in a charged cell gives a BRMIX warning, as it starts from neutral atoms. Every run is a single point at a structure that r²SCAN relaxed in our DFT code, in a cell that a learned potential had quenched. A defect's structure is a minimum from a search about one site. It needn't be the lowest there, nor its charge the stable one. The cell has one defect for about 100 O, and a uniform background cancels any charge. Its O are matched to the perfect film's by the least movement, which also names any vacant site, and a distance from the defect is from the nearest of that site and its H. r²SCAN and LAK are meta-GGAs, and HSE06 is a screened hybrid. A shift is a core electron's binding energy, as XPS sees it, less its element's mean in the perfect cell. An initial-state shift has no hole, and is that of the depth of r²SCAN's 1s level, for the metals too. A shift with the hole comes from the cost in total energy of taking an electron from one atom's O 1s, In 3d, Ga 2p or Zn 2p shell and out of the cell, while the valence electrons relax, without spin, and the atoms and the other core electrons are held. That cost less the 1s level's depth is set against its mean over eight O, or two atoms of that metal, drawn at random from the perfect cell, and the difference is added to the initial-state shift. A defect's cell is aligned with the perfect one on the levels of the half of the atoms that lie furthest from the defect. The atoms described are any hydroxyl's O, the nearest metal to any H on metal and, where electrons are trapped, the nearby metal or pair of metals whose spheres gain most s electrons in r²SCAN. Beside an H, those must also match the metals that hold the electrons in our DFT code. If that leaves no O or no metal, the most changed one is added, which is that within 4 Å whose 1s level the defect moves most, up or down. In, Ga and Zn count as bonded to O within 2.65, 2.35 and 2.5 Å, and to H within 2.45, 2.2 and 2.25, and H to O within 1.3.", "film's_making": "The film is modelled by 8 cubic, periodic and stoichiometric cells of 168 atoms, with no surface and no hydrogen of their own. A learned potential cooled each from a melt, at 10 K/ps from 1,900 to 700 K, at no pressure. r²SCAN relaxed the cells to zero pressure, though a cube keeps a shear stress of about 1 GPa, and aged them: it put a vacancy (neutral, and +2) or a proton at each O, or a hydride beside each metal atom, relaxed, undid that and relaxed again, and kept any form that was over 0.04 eV lower with no O–O or metal–metal bond. A wider search can still find lower ones. A sputtered or ALD film isn't made so, and its structure may differ.", "known_errors": "An initial-state shift can have the wrong sign beside a defect: in our first 450 or so defects, r²SCAN's hole added 0.4 to 1.0 eV at a hydroxyl, and took 0.3 to 1.0 eV from a metal with trapped electrons, 0.2 ± 0.1 from a hydride's metal and 0.1 ± 0.2 from an O beside a vacancy. Beside a charged defect that was alone, with no free carriers, the shifts would be roughly 0.2 eV higher for each positive charge and lower for each negative one, which can be 100% of them, and that isn't added. The few drawn atoms leave the zero of the shifts with a hole unsure by about 0.04 eV, or 8% of a shift of 0.5 eV. In five defects' cells, a cutoff of 600 eV or four k-points moved r²SCAN's shifts by at most 0.01 eV, or 2% of their mean size. Between gases, such shifts were within about 5% of those of PySCF with all electrons, though each metal had only two or three gases. No larger cell was tried, and no second code has repeated a film.", "lab_check": "Against hydroxyls' measured O 1s shifts in eight crystalline hydroxides and oxyhydroxides, r²SCAN's were 14% (0.16 eV) off on average, mostly too small, which passes our bar of 25%. LAK's and HSE06's were 12% off. In amorphous InGaZnO₄, ZnGa₂O₄ and ZnAl₂O₄, seven separations of O 1s from a metal's line, less the same in that metal's own oxide, were 92% (0.23 eV) off in r²SCAN, which misses that bar, though the sources themselves scatter by 0.1 to 0.3 eV. The shifts of metal–metal bonds in GaSe and InSe had the right sign and were 33% too small, but are too few for a test. No shift at a vacancy or a hydride was checked.", "series": "XPS shifts: added H atoms in amorphous Ga–Zn oxide (Ga:Zn = 2:1)", "cell": {"name": "cell 3, site 101", "atoms_with_no_defect": "Ga48 Zn24 O96", "side_Å": 12.69, "film's_density_g/cm³": 5.08}, "charge": "−1", "hydrogen_is": "a hydroxyl", "atoms_within_4_Å_of_the_defect_or_described_below,_by_their_numbers_in_this_cell,_xyz_in_Å": "H 168: 0.00 0.00 0.00; O 132: -0.82 0.49 0.28; O 152: 1.45 -0.44 -0.79; Ga 32: -1.76 -0.38 1.61; Ga 29: -1.71 1.23 -1.23; O 106: -0.28 0.95 -2.33; O 80: -0.10 -2.61 -0.34; Ga 0: 1.58 1.30 -1.68; Ga 20: 1.19 -2.09 -1.54; O 91: -0.58 -1.52 2.39; O 101: 2.45 1.65 -0.01; Ga 7: 2.95 -0.22 0.32; O 124: 0.96 1.03 2.74; Zn 50: 0.66 -2.84 1.48; O 75: -3.12 -1.14 0.66; O 87: 2.54 -2.11 0.93; O 140: -1.71 2.94 -0.67; Ga 47: 0.35 -0.44 3.58; Zn 52: 0.71 2.88 2.25; O 123: -3.27 0.48 -1.70; O 160: 0.76 -1.63 -3.28; Ga 23: -0.26 -0.17 -3.80; O 97: -2.45 0.65 2.96; Ga 37: -0.13 3.87 -0.83; O 89: 1.12 3.20 -2.06; Ga 44: -3.60 -1.24 -1.15; Ga 25: 1.01 -4.89 2.61", "about_this_form": ["Its H is bonded as at charge +1, and metals nearby trap the two further electrons. Except in Ga-rich films with no In, such forms nearly always lie over their site's form at +1 in HSE06, even with the Fermi level at the conduction edge.", "The film doesn't go back once this defect is undone, so its changes include a lasting rearrangement."], "atoms": [{"line": "O 1s of atom 132", "is": "a hydroxyl's O", "neighbours_(and_how_many_O_each_metal_has)": "Ga at 1.85 Å (4 O), Ga at 1.90 Å (4 O); H at 0.996 Å", "from_the_defect_Å": 1.0, "in_the_perfect_film": "Ga at 1.81 Å (4 O), Ga at 1.83 Å (4 O), Zn at 2.02 Å (4 O)", "moved_from_there_Å": 0.83, "initial-state_shift_in_r²SCAN_eV": 0.92, "of_which_the_change_from_the_perfect_film_eV": 0.9, "shift_with_the_hole_eV": {"r²SCAN": 1.61, "LAK": 1.72, "HSE06": 1.66}}, {"line": "Ga 2p of atom 25", "is": "a metal with a share of the trapped electrons", "neighbours": "O at 1.88, 1.91 and 2.04 Å; nearest metal Zn at 2.37 Å", "from_the_defect_Å": 5.64, "in_the_perfect_film": "O at 1.83, 1.84, 1.87 and 1.90 Å; nearest metal Zn at 3.00 Å", "moved_from_there_Å": 0.36, "s_electrons_gained_in_r²SCAN": 0.16, "initial-state_shift_in_r²SCAN_eV": -0.25, "of_which_the_change_from_the_perfect_film_eV": -0.39, "shift_with_the_hole_eV": {"r²SCAN": -0.64, "LAK": -0.65, "HSE06": -0.71}}, {"line": "Zn 2p of atom 50", "is": "a metal with a share of the trapped electrons", "neighbours": "O at 1.98, 2.02 and 2.09 Å; nearest metal Ga at 2.37 Å", "from_the_defect_Å": 3.27, "in_the_perfect_film": "O at 1.90, 1.91, 1.94 and 2.12 Å; nearest metal Ga at 2.83 Å", "moved_from_there_Å": 0.67, "s_electrons_gained_in_r²SCAN": 0.08, "initial-state_shift_in_r²SCAN_eV": 0.43, "of_which_the_change_from_the_perfect_film_eV": 0.07, "shift_with_the_hole_eV": {"r²SCAN": -0.21, "LAK": -0.27, "HSE06": -0.26}}], "other_atoms_within_4_Å": {"columns": "the atom (and its neighbours), its distance from the defect in Å, its initial-state shift in r²SCAN, and the change in that from the perfect film, in eV", "rows": ["O 152 (Ga3, was Ga2Zn) 1.71 -0.09 -0.54", "Ga 32 (4 O) 2.42 0.04 0.15", "Ga 29 (4 O) 2.44 0.14 0.11", "O 106 (Ga3) 2.53 0.34 -0.48", "O 80 (Ga2Zn) 2.64 -0.06 -0.05", "Ga 0 (5 O, was 4 O) 2.65 0.03 -0.58", "Ga 20 (4 O) 2.85 0.33 -0.29", "O 91 (Ga2Zn) 2.89 0.05 -0.37", "O 101 (Ga3) 2.96 -0.37 -1.03", "Ga 7 (5 O, was 4 O) 2.98 -0.28 -0.43", "O 124 (GaZn2) 3.09 -0.36 0.03", "O 75 (Ga3) 3.39 0.39 -0.08", "O 87 (Ga3Zn, was Ga2Zn) 3.43 -0.07 -0.16", "O 140 (Ga2Zn) 3.47 0.11 0.09", "Ga 47 (4 O) 3.63 -0.18 -0.10", "Zn 52 (4 O) 3.72 0.08 0.20", "O 123 (Ga2Zn) 3.72 0.26 0.01", "O 160 (Ga2Zn) 3.74 0.25 -0.23", "Ga 23 (4 O) 3.81 0.00 -0.24", "O 97 (Ga2Zn) 3.90 -0.16 0.05", "Ga 37 (4 O) 3.96 0.27 -0.02", "O 89 (Ga2Zn2) 3.96 0.73 -0.23", "Ga 44 (4 O) 3.98 -0.05 -0.08"]}, "initial-state_shifts_in_r²SCAN_of_the_cell's_95_O_other_than_a_hydroxyl's": {"mean_change_from_the_perfect_film_of_the_13_within_4_Å_eV": -0.23, "greatest_eV": {"here": 0.95, "at_the_same_sites_in_the_perfect_film": 1.07}, "number_over_+0.8_eV": {"here": 1, "at_the_same_sites_in_the_perfect_film": 4}}, "rough_addition_to_the_shifts_beside_the_defect_if_it_were_alone,_with_no_background_or_free_carriers,_as_a_point_charge_in_the_film's_calculated_static_permittivity_eV": -0.26, "mean_seconds_for_one_hole_on_16_vCPUs,_with_the_last_two_starting_from_r²SCAN's_orbitals": {"the start in PBEsol": 234, "r²SCAN": 298, "LAK": 314, "HSE06": 2589}, "run_times": ["r²SCAN ground state, with core levels and field gradients, in VASP, 2 runs (168 to 169 atoms): 622 to 660 s each on 16 vCPUs (AMD EPYC, Intel Xeon).", "single points with a core hole in r²SCAN, then LAK, then HSE06, in VASP, 3 runs (169 atoms): 3,110 to 3,650 s each on 16 vCPUs (AMD EPYC, Intel Xeon).", "LAK ground state, with core levels and field gradients, in VASP (169 atoms): 645 s on 16 vCPUs (AMD EPYC).", "HSE06 ground state, with core levels and field gradients, in VASP (169 atoms): 3,040 s on 16 vCPUs (Intel Xeon)."]}